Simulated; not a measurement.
{"formula": "Ag2MnF5", "space_group": "C2/c", "property": "refractive index and optical absorption", "method": {"name": "r²SCAN+U by independent particles, moved to HSE06's gap, without excitons, local fields, phonons or spin–orbit coupling", "program": "dft", "known_error": "We have no test on magnets, and in our tests on 54 other crystals with direct gaps over 1.2 eV, it missed the refractive index measured below the gap by 3% on average."}, "notes": ["In a magnet one shift for all transitions is crude, and those within an ion's own shell, which colour many such crystals, are missing.", "The onsets share the error of HSE06's gap. In our tests on 44 magnetic insulators of 3d metals, HSE06 missed the measured gap, mostly an edge of absorption, by 0.7 eV on average, and was usually too wide.", "Coordinates of k are in the reciprocal axes of the conventional cell.", "The remaining notes are on the crystal's structure and ground state.", "In our tests on five chlorides and bromides, the gap in r²SCAN with a U was up to 1.5 eV too narrow. We have tested no fluoride, whose gap may be several eV too narrow.", "r²SCAN+U can choose the wrong magnetic order, or give one to a crystal that really has none."], "values": {"refractive_index_at_long_wavelengths": 1.7, "electronic_permittivity": 2.88, "refractive_index_at_589_nm": 1.73, "refractive_index_at_589_nm_by_polarisation": {"along c": 1.66, "along b": 1.76, "perpendicular to the bc plane": 1.77}, "birefringence_at_long_wavelengths": 0.109, "birefringence_at_589_nm": 0.118, "abbe_number": 24, "onset_of_direct_absorption_at_1_per_μm_eV": 3.74, "onset_above_band_gap_eV": 0.11, "onset_of_direct_absorption_at_10_per_μm_eV": 3.86, "direct_absorption_at_589_nm_per_μm": 0, "efficiency_of_an_ideal_solar_cell_0.5_μm_thick_by_direct_absorption_percent": 0.4}, "structure": {"cell": {"a": 10.846, "b": 5.484, "c": 8.093, "beta": 112.79}, "sites": [["Ag", "8f", 0.1464, 0.4723, 0.325], ["Mn", "4a", 0, 0, 0], ["F", "4e", 0, 0.1036, 0.25], ["F", "8f", 0.1299, 0.2356, 0.0354], ["F", "8f", 0.1363, 0.2346, 0.5995]], "relaxed_in": "r²SCAN+U (U = 1.7 eV on Mn)", "starting_structure": "a calculated one from the Open Quantum Materials Database"}, "ground_state": {"method": "r²SCAN+U", "program": "dft", "energy_above_hull_meV_per_atom": 0, "magnetic_order": "antiferromagnetic"}, "notes_on_the_results": {"notes": ["Every transition is moved up by 1.77 eV, which makes the least direct gap 3.69 eV, as in HSE06. The band gap in HSE06 is 3.63 eV, and without phonons nothing is absorbed between the two.", "The transition across r²SCAN+U's least direct gap, at the zone-boundary point k = (0.5, 0.5, −0.5), is forbidden or nearly so: its Kane energy 2|p|²/m is under 0.01 eV. No transition at that point up to 3.0 eV higher has a mean Kane energy of 1 eV.", "The polarisations' onsets lie close together: their spread, from where one reaches 1 per μm to where all do, is 0.03 eV.", "Up to 11 eV, the mean ε₂, smoothed, has peaks of 1.4 at 4.1 eV, 1.9 at 7.4 eV, 2.0 at 8.5 eV and 2.3 at 9.7 eV."]}, "run_times": {"this_property": ["HSE06 single point with band energies (16 atoms, 30 k-points, bands at 5 k-points, spin-polarised): 62 s on 16 vCPUs (AMD EPYC).", "r²SCAN+U single point with independent-particle optics, 2 runs (16 atoms, 200 k-points, spin-polarised): 66 s (1 k-point for the optics, 34 empty bands) and 22 min (58 empty bands) on 16 vCPUs (AMD EPYC).", "Together these used 6.3 vCPU-hours."]}}